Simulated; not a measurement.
{"formula": "Ti6NbIn5", "space_group": "Cmmm", "property": "orbital make-up of the electronic states", "method": {"name": "r²SCAN, with Löwdin's projections of the states", "program": "our DFT code", "known_error": "In our tests on 61 crystals, our DFT code and VASP agreed within 0.05 eV on a centre and 1 point on a share nine times in ten, but another choice of orbitals often changes a share by 10 to 60% of itself, and typically moves a centre by 0.1 eV, or by 0.3 for an early metal's d and 0.7 for a metal's p."}, "notes": ["Our DFT code projects the states on free atoms' orbitals, made orthogonal by Löwdin's method, and our own script averages over energy, so counts and shares are approximate.", "A shell's centre is the mean energy of the middle 80% of its filled states, over all its element's atoms, and its marks are the means around their 10% and 90% points. Its count includes its share of the bonds, so a formally empty shell has one too.", "Energies are from the Fermi level, and states are counted down to −17 eV. A shell may have gaps between its marks, so its centre is a mean and needn't be a level. Weight in a distant band can pull a mark far out, and the centre too.", "Densities of states are of both spins, and are converged to about 5%, except beside narrow peaks and in dips. Those at the Fermi level are averaged over about 0.1 eV, so beside a steep edge they take in its tail.", "The rest of the states lies in shells that aren't named, such as most elements' outer s, or in no orbital, as between the atoms. Most metals' empty p shells aren't projected on, so their neighbours' counts and shares take in part of that weight.", "These states are calculated without spin–orbit coupling, which would split In 5p.", "The remaining notes are on the crystal's structure and ground state.", "r²SCAN can give a metal moments that are too large, or that the real one lacks, and can choose the wrong order."], "structure": {"cell": {"a": 4.212, "b": 12.954, "c": 8.316}, "sites": [["Ti", "4k", 0, 0, 0.2325], ["Ti", "8n", 0, 0.3347, 0.2448], ["Nb", "2b", 0.5, 0, 0], ["In", "2c", 0.5, 0, 0.5], ["In", "4i", 0, 0.165, 0], ["In", "4j", 0, 0.1656, 0.5]], "relaxed_in": "r²SCAN", "starting_structure": "a calculated one from the Alexandria database"}, "values": {"filled_shells": {"Ti 3d": {"electrons_per_atom": 2.9, "centre_eV": -1.25, "lower_mark_eV": -3.6, "upper_mark_eV": -0.2}, "Nb 4d": {"electrons_per_atom": 4.5, "centre_eV": -1.51, "lower_mark_eV": -3.7, "upper_mark_eV": -0.4}, "In 5s": {"electrons_per_atom": 1.1, "centre_eV": -6.22, "lower_mark_eV": -8.6, "upper_mark_eV": -2.9}, "In 5p": {"electrons_per_atom": 2.5, "centre_eV": -2.88, "lower_mark_eV": -6.6, "upper_mark_eV": -0.8}}, "states_at_the_fermi_level_per_eV_per_atom": 0.77, "mean_states_per_eV_per_atom_in_ranges_from_the_fermi_level": {"−1.5 to 0 eV": 0.95, "−0.3 to 0 eV": 1.03, "0 to 0.3 eV": 0.6, "0 to 1.5 eV": 0.88}, "shares_at_the_fermi_level_percent": {"Ti 3d": 77, "In 5p": 10, "Nb 4d": 7, "In 5s": 1, "the rest": 6}, "states_at_the_fermi_level_per_eV_per_atom_of_its_element": {"Ti 3d": 1.18, "Nb 4d": 0.63, "In 5s": 0.014, "In 5p": 0.19}}, "ground_state": {"method": "r²SCAN", "program": "our DFT code", "energy_above_hull_meV_per_atom": 40, "magnetic_order": "antiferromagnetic"}, "notes_on_the_results": {"notes": ["Within 1.5 eV of the Fermi level the density of states, per eV and atom and averaged over about 0.1 eV, is highest (1.50) at the upper end of that range. Within 1.5 eV of the Fermi level it is lowest (0.57) at +0.20 eV."]}, "run_times": {"this_property": ["Our DFT code, r²SCAN single point with density of states (12 atoms, 405 k-points, 2,048-point k-mesh for the density of states, spin-polarised): 3.5 min on 16 vCPUs (AMD EPYC)."]}}